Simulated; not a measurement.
{"formula": "Ti8VBi2", "space_group": "C2/m", "property": "Bader charges", "method": {"name": "r²SCAN, with Bader's analysis of the density", "program": "our DFT code", "known_error": "In our tests on over 100 crystals, our DFT code's and VASP's mean charges of an element differed by 0.01 e in the median, and by about 0.3 e at most, in perchlorates, where our DFT code's match a calculation with all the electrons."}, "notes": ["Sites are numbered by element in the order of the structure's list, and are given only where an element's atoms differ by 0.05 e or more.", "A Bader charge is not an oxidation state: in a salt it's usually smaller, and in an alloy it also counts how the atoms share the space.", "Our own script averages the atoms' charges, and gives any maximum of the density on a bond between two like atoms of a non-metal or metalloid to those atoms.", "Electrons between the atoms, as in an electride, count as an atom's unless the density has a maximum there.", "The values leave out spin–orbit coupling.", "The remaining notes are on the crystal's structure and ground state.", "r²SCAN can give a metal moments that are too large, or that the real one lacks, and can choose the wrong order."], "structure": {"cell": {"a": 14.406, "b": 4.81, "c": 6.292, "beta": 112.11}, "sites": [["Ti", "4i", 0.1021, 0, 0.4075], ["Ti", "4i", 0.1374, 0, 0.8763], ["Ti", "4i", 0.3375, 0, 0.8365], ["Ti", "4i", 0.4957, 0, 0.2514], ["V", "2a", 0, 0, 0], ["Bi", "4i", 0.3061, 0, 0.3244]], "relaxed_in": "r²SCAN", "starting_structure": "a calculated one from the Alexandria database"}, "values": {"mean_charges_e": {"Ti": 0.49, "V": -0.86, "Bi": -1.54}, "charges_of_unlike_sites_e": {"Ti1": 0.51, "Ti2": 0.45, "Ti3": 0.58, "Ti4": 0.44}, "mean_basin_volumes_Å3": {"Ti": 15.1, "V": 18.4, "Bi": 31.4}}, "ground_state": {"method": "r²SCAN", "program": "our DFT code", "energy_above_hull_meV_per_atom": 78, "magnetic_order": "antiferromagnetic"}, "run_times": {"this_property": ["Our DFT code, r²SCAN single point with Bader charges (22 atoms, 240 k-points, spin-polarised): 4.0 min on 16 vCPUs (Intel Xeon)."]}}